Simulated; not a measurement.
{"formula": "SnS2", "space_group": "P-3m1", "property": "point defect", "of": {"defect": "Fe on Sn's site"}, "method": {"name": "HSE06 supercell at one k-point, with the atoms held where r²SCAN+rVV10 left them after a search in PBEsol, and corrected for its size", "program": "VASP 6.6.1, with our DFT code for the band gap and the permittivities, and pydefect 0.10.1 for the correction", "known_error": "Twelve levels of V to Ni in five semiconductors, none an oxide or halide, lay 0.2 eV too near the valence band on average and up to 0.75."}, "notes": ["Charges from +4 to −4 were calculated, in a supercell of 54 atoms whose images lie 11.0 Å apart. There, at one mean-value k-point, away from Γ, VASP relaxed 41 defect structures with PBEsol, and then, with r²SCAN+rVV10, the best at each charge that the defect held. A relaxation stops, often at its first step in the second functional, once it is predicted to gain under 4 meV more in the first or 8 meV in the second, and that gain is counted. One that runs out of steps may have up to 50 meV left. The size correction (after Kumagai and Oba) uses a static permittivity of 5.6 to 17.0 by axis.", "Where Fe has a partly filled d or f shell, its levels are less sure, since its structures and spins are r²SCAN's, and a hybrid too can misplace such a shell.", "The remaining notes are on the crystal's structure and ground state.", "The gap in r²SCAN+rVV10 is typically 20 to 30% too narrow, by our tests."], "caution": "Some of these results are doubtful; see the notes after them.", "structure": {"cell": {"a": 3.661, "c": 5.965}, "sites": [["Sn", "1a", 0, 0, 0], ["S", "2d", "1/3", "2/3", 0.2455]], "relaxed_in": "r²SCAN+rVV10", "starting_structure": "a measured one from the Crystallography Open Database"}, "values": {"host_band_gap_eV": 2.32, "stable_charges": [4, 0, -1], "further_charges_may_be_stable": true, "transition_levels": [{"charges": "+4/0", "above_valence_band_eV": 0.75, "below_conduction_band_eV": 1.57}, {"charges": "0/-1", "above_valence_band_eV": 1.44, "below_conduction_band_eV": 0.88}]}, "ground_state": {"method": "r²SCAN+rVV10", "program": "our DFT code", "energy_above_hull_meV_per_atom": 0, "magnetic_order": "none"}, "notes_on_the_results": {"notes": ["VASP then ran HSE06 on eight of the defect's structures and on the perfect cell, with the atoms held. Those are the states that were stable in r²SCAN or might become so, and the hybrid hasn't tested any other charge. The valence-band top is the perfect cell's highest level, moved by r²SCAN's step from its k-point to the true top, and the gap of 2.3 eV is HSE06's by our DFT code. These values leave out spin–orbit coupling, which hardly changes the ground state's gap.", "As the Fermi level rises through the gap, the defect's charge goes from +4 to 0, then −1. (+4/0) lies 0.75 eV above the valence-band top and 1.57 eV below the conduction-band bottom. It takes more than one electron at once (negative U), and there the charge +3 lies 0.07 eV higher, +2 lies 0.34 eV higher and +1 lies 0.56 eV higher. (0/−1) lies 1.44 eV above the valence-band top and 0.88 eV below the conduction-band bottom.", "Counting from the valence-band top, the study from r²SCAN+rVV10's energies, in the same gap, has (+4/0) at 0.67 eV; (0/−1) at 1.43 eV.", "At a charge of −1, with one unpaired electron and 82% of the atoms' spin on one Fe, it has 6 S at 2.35 Å, where Sn had 6 S at 2.57 Å. At a charge of 0, with two unpaired electrons and 80% of the atoms' spin on one Fe, it has 6 S at 2.37 Å, where Sn had 6 S at 2.57 Å. At a charge of +4, with two unpaired electrons and 80% of the atoms' spin on one Fe, it has 6 S at 2.25 to 2.43 Å, where Sn had 6 S at 2.57 Å, and lies 0.7 Å off the site, and 5 S atoms have moved 0.8 to 1.0 Å off their sites.", "At a charge of +2, HSE06 leaves a force of 0.8 eV/Å, net of any in the perfect cell, on an atom of a localised state that misses being stable by 0.34 eV, so that state might gain up to some tenths of an eV by relaxing.", "No charge more positive than +4 was calculated, though it may reach one, so a level may be missing. Only the nearest neighbours are listed, so longer bonds may be left out."]}, "run_times": {"this_property": ["Our DFT code, r²SCAN single point, 2 runs (3 atoms): 3 s (196 k-points) and 4 s (700 k-points) on 4 vCPUs.", "Our DFT code, r²SCAN single point with band energies, 4 runs (3 atoms): from 3 s (196 k-points, bands at 32 k-points) to 7 s (288 k-points, bands at 4 k-points) on 4 vCPUs, summing to 18 s.", "Our DFT code, HSE06 single point with band energies (3 atoms, 196 k-points, bands at 3 k-points): 13 s on 16 vCPUs (AMD EPYC).", "Our DFT code, r²SCAN DFPT Γ-point phonons, permittivity and Born charges with their ground state (3 atoms, 243 k-points, further k-points of its own for the field's response): 20 s on 4 vCPUs (AMD EPYC).", "pydefect, finite-size charge corrections, 60 runs: 2 to 6 s each on 4 vCPUs, summing to 2.6 min.", "Its runs, timed or not, include those on the perfect crystal, and the semilocal search for the defect's structures."]}}